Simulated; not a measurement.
{"material": "amorphous Sn₅₂Ga₂₀W₁₉Zn₉ oxide", "family": "amorphous oxide semiconductors", "design": {"base": "Sn", "second": "Zn", "second_percent": 9, "third": "Ga", "third_percent": 20, "fourth": "W", "fourth_percent": 19}, "nominal_atomic_percent": {"Ga": 6.67, "O": 66.67, "Sn": 17.33, "W": 6.33, "Zn": 3.0}, "method": "One cell of this glass, which learned potentials quenched from the melt and DFT then relaxed. One cell's values scatter about the glass's. Springs kept the hot anions from pairing. So fast a quench leaves more disorder than a real glass has, and the composition may really crystallise or unmix. VASP then calculated the cells in r²SCAN+rVV10 at one k-point, without spin. A cell counts as relaxed if no force is over 0.15 eV/Å. A learned potential proposes how the ions follow a strain or a field, and directions in which it slides are pinned. That can leave one cell's modulus a fifth too high. The moduli are Voigt's averages, an upper bound. Neighbours are counted within 1.32 times the cation's usual distance to its three nearest anions, and their means are over the cations. The mean bond length averages each kind of bond's median. The formation energy is from the elements' crystals and molecules, whose runs had their own cutoff and k-meshes, with no correction. The electrons' responses are plain r²SCAN's. ε∞ is from our DFT code, by perturbation theory on a 3×3×3 mesh, with the cells as VASP had relaxed them. The ions' part of κ is VASP's, with Born charges from a finite field at one k-point. The spectrum is VASP's, of independent electrons on a 3×3×3 mesh, with the empty bands raised by HSE06's shift. Tauc's line is fitted where α is 30,000 to 200,000 per cm, and no gap is given where it ends well below the cells' lowest transitions. The index is at 633 nm, from our DFT code's ε∞, with that spectrum's dispersion.", "check_against_measurements": {"summary": "Against measurements on dense films and bulk glasses of oxides and oxynitrides, this method's mean error, and its root-mean-square error in a change, were: density 1% low and 5% (45 cases); Young's modulus 18% low and 21% (29 cases); index 1% high and 3% (34 cases); dielectric constant κ 3% low and 37% (76 cases); Tauc gap 13% low and 23% (31 cases, and 1 with no value). Over amorphous materials of all sorts, they were 1% high and 2% for 50 bond lengths, and 1% high and 13% for 53 coordination numbers. No formation energy or thermal conductivity was compared. Those cases had ε∞ from VASP's finite field at one k-point, so the index and κ with our DFT code's ε∞ haven't been compared with measurements.", "properties": {"density": {"bar": "met", "least_change_taken_as_resolved": "12%"}, "Young's modulus": {"bar": "missed, with an error in a change of 21% (23% among films), against a bar of 11% and 64% for predicting no change", "least_change_taken_as_resolved": "26%"}, "refractive index": {"bar": "missed, with an error in a change of 4.1% among films, against a bar of 3.5% and 19% for predicting no change", "least_change_taken_as_resolved": "7%"}, "dielectric constant κ": {"bar": "missed, with an error in a change of 37% (45% among films), against a bar of 15% and 90% for predicting no change", "least_change_taken_as_resolved": "57%"}, "mean bond length": {"bar": "missed, with an error in a change of 2.7% among films, against a bar of 2% and 22% for predicting no change", "least_change_taken_as_resolved": "4%"}, "mean coordination number": {"bar": "missed, with an error in a change of 13% (15% among films), against a bar of 10% and 69% for predicting no change", "least_change_taken_as_resolved": "17%"}}}, "atoms_in_the_cell": {"Ga": 6, "O": 64, "Sn": 17, "W": 6, "Zn": 3}, "density_g_per_cm3": 6.548, "youngs_modulus_gpa": 107.651, "mean_coordination": 5.375, "mean_bond_length_angstrom": 1.991, "formation_energy_ev_per_atom": -1.887, "static_dielectric_constant": 16.69, "refractive_index": 2.112, "tauc_gap_ev": 3.318, "bulk_modulus_gpa": 100.052, "shear_modulus_gpa": 40.756, "electronic_dielectric_constant": 4.259, "hse06_gap_between_levels_at_gamma_ev": 3.066, "failures": [], "structure_from_the_learned_potential": {"cubic_cell_side_angstrom": 10.695, "positions_angstrom": {"Ga": [[8.671, 8.321, 6.092], [0.736, 4.874, 5.578], [2.72, 3.505, 3.124], [3.034, 6.507, 4.511], [5.909, 8.277, 7.563], [5.0, 2.988, 6.478]], "O": [[2.754, 10.264, 1.878], [6.707, 3.854, 6.537], [9.812, 9.841, 6.342], [7.69, 2.944, 3.935], [4.36, 7.316, 1.116], [7.153, 0.397, 7.981], [4.133, 2.314, 2.901], [2.222, 7.557, 3.222], [10.421, 7.343, 2.147], [4.881, 6.829, 4.316], [6.925, 9.371, 3.517], [9.401, 10.219, 1.373], [1.245, 2.406, 8.281], [2.489, 10.44, 5.818], [1.23, 3.815, 1.928], [10.248, 3.918, 4.339], [4.828, 9.722, 6.922], [0.774, 9.619, 3.869], [6.882, 8.661, 6.017], [9.75, 1.045, 3.836], [7.694, 0.373, 5.299], [6.657, 8.297, 9.309], [5.469, 1.628, 5.078], [9.058, 5.013, 1.575], [3.123, 2.338, 10.638], [9.05, 7.423, 7.603], [4.218, 7.787, 8.491], [6.57, 6.63, 2.237], [0.656, 6.709, 5.086], [6.391, 3.787, 1.748], [3.615, 5.134, 9.593], [9.194, 2.328, 1.26], [0.691, 0.86, 0.292], [9.048, 2.185, 6.619], [7.804, 5.715, 4.865], [9.258, 8.057, 4.375], [6.711, 2.735, 9.885], [4.305, 4.84, 6.68], [4.876, 0.061, 9.943], [5.339, 4.176, 4.266], [3.638, 4.668, 1.738], [0.496, 4.365, 10.112], [10.014, 10.011, 9.248], [9.48, 2.067, 9.347], [5.889, 9.285, 1.203], [4.339, 9.652, 3.971], [4.974, 2.007, 8.044], [6.448, 6.471, 7.435], [1.649, 1.869, 3.527], [2.872, 9.142, 10.397], [6.474, 1.158, 2.477], [7.638, 0.438, 10.555], [0.588, 1.379, 5.951], [2.446, 0.079, 8.321], [3.155, 2.423, 6.184], [1.577, 7.77, 8.153], [6.721, 5.467, 10.406], [9.428, 7.223, 10.133], [1.683, 6.325, 0.524], [1.45, 4.846, 7.328], [3.156, 7.236, 6.216], [8.772, 4.665, 9.299], [2.354, 4.768, 4.471], [9.806, 4.684, 6.735]], "Sn": [[2.678, 0.443, 0.046], [2.911, 9.0, 7.283], [5.915, 5.602, 5.68], [10.472, 5.984, 0.546], [3.013, 5.972, 7.881], [5.854, 10.292, 5.205], [2.517, 0.032, 3.754], [2.381, 4.208, 0.17], [7.978, 3.744, 0.321], [4.866, 8.677, 10.278], [5.329, 5.466, 1.116], [10.379, 3.721, 8.403], [8.453, 3.858, 5.522], [7.832, 6.516, 9.002], [5.423, 8.18, 2.859], [7.491, 10.336, 1.764], [10.516, 2.621, 2.772]], "W": [[5.908, 2.662, 3.342], [2.003, 1.378, 7.015], [9.386, 0.734, 5.577], [6.149, 1.18, 9.139], [9.665, 0.575, 10.417], [0.276, 7.896, 3.752]], "Zn": [[8.115, 5.878, 3.012], [10.507, 8.186, 8.7], [2.417, 7.958, 1.257]]}}, "structure_relaxed_by_dft": {"cubic_cell_side_angstrom": 10.647, "positions_angstrom": {"Ga": [[8.608, 8.038, 5.84], [0.658, 4.953, 5.562], [2.668, 3.488, 3.166], [3.029, 6.465, 4.529], [5.924, 8.195, 7.527], [4.903, 2.954, 6.456]], "O": [[2.743, 10.268, 1.876], [6.622, 3.777, 6.506], [9.735, 9.582, 6.106], [7.552, 2.795, 3.991], [4.366, 7.267, 1.155], [7.108, 0.508, 7.961], [3.95, 2.075, 3.121], [2.231, 7.455, 3.173], [10.584, 7.545, 1.963], [4.862, 6.752, 4.264], [6.976, 9.394, 3.506], [9.363, 10.197, 1.323], [1.243, 2.418, 8.231], [2.712, 10.497, 5.779], [1.208, 3.812, 1.915], [10.108, 3.954, 4.3], [4.886, 9.688, 6.963], [0.893, 9.63, 3.91], [6.811, 8.477, 5.886], [9.635, 1.025, 3.831], [7.634, 0.368, 5.436], [6.666, 8.258, 9.267], [5.415, 1.577, 5.101], [9.048, 5.082, 1.597], [3.13, 2.32, 10.624], [8.955, 7.344, 7.485], [4.213, 7.74, 8.481], [6.61, 6.607, 2.303], [0.677, 6.801, 5.091], [6.347, 3.735, 1.798], [3.615, 5.064, 9.535], [9.094, 2.333, 1.288], [0.694, 0.839, 0.223], [9.118, 2.172, 6.587], [7.725, 5.639, 4.889], [9.183, 7.746, 4.08], [6.612, 2.78, 9.882], [4.238, 4.821, 6.642], [4.859, 0.052, 9.942], [5.203, 4.124, 4.224], [3.66, 4.556, 1.781], [0.48, 4.343, 10.064], [9.911, 10.007, 9.084], [9.397, 2.115, 9.33], [5.932, 9.199, 1.193], [4.37, 9.579, 3.951], [4.802, 1.977, 8.03], [6.384, 6.368, 7.449], [1.506, 1.925, 3.592], [2.88, 9.074, 10.358], [6.279, 1.136, 2.379], [7.584, 0.473, 10.492], [0.591, 1.126, 6.037], [2.482, 0.09, 8.321], [3.053, 2.505, 6.06], [1.567, 7.792, 8.086], [6.695, 5.474, 10.423], [9.418, 7.206, 10.018], [1.744, 6.251, 0.491], [1.405, 4.883, 7.303], [3.219, 7.239, 6.201], [8.701, 4.636, 9.241], [2.269, 4.773, 4.47], [9.711, 4.703, 6.713]], "Sn": [[2.69, 0.426, 0.024], [2.951, 8.989, 7.251], [5.854, 5.557, 5.664], [10.465, 6.007, 0.521], [2.993, 5.961, 7.874], [5.839, 10.224, 5.223], [2.716, 0.28, 3.711], [2.38, 4.18, 0.185], [7.945, 3.774, 0.342], [4.877, 8.615, 10.248], [5.339, 5.448, 1.218], [10.319, 3.71, 8.352], [8.381, 3.793, 5.534], [7.801, 6.473, 8.958], [5.464, 8.157, 2.879], [7.458, 10.351, 1.743], [10.425, 2.646, 2.767]], "W": [[5.841, 2.619, 3.353], [2.05, 1.381, 7.004], [9.362, 0.641, 5.563], [6.068, 1.228, 9.124], [9.615, 0.574, 10.319], [0.406, 7.945, 3.661]], "Zn": [[8.288, 6.16, 3.091], [10.407, 8.184, 8.505], [2.404, 7.911, 1.218]]}}, "run_times": ["r²SCAN response to a field in our DFT code, 4 runs (96 to 101 atoms): 30 to 37 s each on one H100."]}